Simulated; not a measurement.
{"formula": "VFeCoAl", "space_group": "F-43m", "property": "altermagnetism and spin splitting", "method": {"name": "r²SCAN", "program": "dft", "known_error": "Its classing of a given order agreed with a second analysis for all 137 antiferromagnets in our tests, so it is as sure as the calculated order and structure."}, "notes": ["The remaining notes are on the crystal's structure and ground state.", "r²SCAN puts the magnetic metals Cr, Fe and Co too low in energy beside many of their compounds, so one that has been made can seem unstable, most of all where that element is among its competing phases.", "r²SCAN can give a metal moments that are too large, or that the real one lacks, and can choose the wrong order."], "caution": "The crystal's structure or ground state is in some doubt; see the notes after the results.", "structure": {"cell": {"a": 5.732}, "sites": [["V", "4a", 0, 0, 0], ["Fe", "4c", 0.25, 0.25, 0.25], ["Co", "4d", 0.75, 0.75, 0.75], ["Al", "4b", 0.5, 0.5, 0.5]], "relaxed_in": "r²SCAN", "starting_structure": "a calculated one from the Materials Project"}, "values": {"is_altermagnet": false, "largest_spin_moment_within_a_sphere_μB": 1.51}, "ground_state": {"method": "r²SCAN", "program": "dft", "energy_above_hull_meV_per_atom": 11, "magnetic_order": "antiferromagnetic"}, "notes_on_the_results": {"notes": ["In the calculated order, spins are opposed in 1/3 of the Co–Fe pairs at 2.87 Å and in 2/3 of the Co–Co pairs at 4.05 Å. The real crystal's pattern can be another.", "It isn't an altermagnet, since a translation takes one spin's atoms to the other's, which makes the two spins' bands the same at every k-point. None of the orders that were searched is one.", "The remaining notes are on the crystal's structure and ground state.", "In its magnetic order, a distortion strains the crystal by up to 2.2%, which is averaged out in the structure that is given."]}}